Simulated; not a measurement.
{"formula": "K2Na2Eu4Ta2O13", "space_group": "C2/c", "property": "relaxed structure and formation energy", "method": {"name": "r²SCAN", "program": "our DFT code", "known_error": "On oxides and halides in our tests, it missed measured formation enthalpies by 0.07 eV per atom and volumes by 1% on average. Its competing phases and elements may have used any of our builds. Put on one zero, their energies agreed within 0.13 meV per atom in nine of ten, but about one magnetic run in fifty ended in another state."}, "notes": ["A learned potential took the relaxation's first steps, and DFT finished it. No distortion of lower symmetry was looked for, except any that an order of spins or orbitals brings, so the crystal may be unstable against one.", "The values with spin–orbit coupling rest on a further run, with no atom moved and the spins started along c. All the others leave it out. In our tests on six compounds, our DFT code and VASP differed by 0.01 eV per atom on average in the coupling's effect on the formation energy.", "The hull is built from a list of measured and predicted phases of these elements, in the same method. Most of those were relaxed by a learned potential and then loosely by DFT, which in a few left the potential's cell as it was.", "In our tests the cohesive energies of 22 transition metals missed by 0.4 eV per atom on average, and a compound carries its elements' errors in proportion.", "A label such as Eu1 counts that element's sites, in the structure's order.", "Our list of phases has no other structure of this formula, so none was compared.", "r²SCAN puts Eu's filled 4f levels too high, which narrows the gap of a compound of divalent Eu or closes it, and its volume can be 5% too small. It also binds trivalent Eu too weakly, by about 0.6 eV for each Eu atom beyond its usual error, in our test against measurement.", "Beside the open 4f shell of trivalent Ce, Eu or Yb, the gap in r²SCAN usually opens at the 4f levels, and was 4 to 8 times too narrow in our tests on five oxides.", "r²SCAN can choose the wrong magnetic order, or give one to a crystal that really has none."], "caution": "Some of these results are doubtful; see the notes after them.", "structure": {"cell": {"a": 24.121, "b": 5.66, "c": 11.206, "beta": 116.6}, "sites": [["K", "8f", 0.2496, 0.0487, 0.1329], ["Na", "8f", 0.1586, 0.4652, 0.5236], ["Eu", "8f", 0.0627, 0.4663, 0.6743], ["Eu", "8f", 0.0627, 0.0416, 0.9485], ["Ta", "8f", 0.151, 0.0316, 0.2818], ["O", "4e", 0, 0.7417, 0.25], ["O", "8f", 0.001, 0.2508, 0.4786], ["O", "8f", 0.1021, 0.2298, 0.342], ["O", "8f", 0.1307, 0.1912, 0.6376], ["O", "8f", 0.1321, 0.2736, 0.1418], ["O", "8f", 0.1339, 0.2277, 0.8754], ["O", "8f", 0.2357, 0.0591, 0.3763]], "relaxed_in": "r²SCAN", "before_relaxation": {"source": "a measured one from the Crystallography Open Database", "space_group": "C2/c", "cell": {"a": 24.118, "b": 5.66, "c": 11.203, "beta": 116.43}, "sites": [["K", "8f", 0.2494, 0.0522, 0.1332], ["Na", "8f", 0.1594, 0.4626, 0.5239], ["Eu", "8f", 0.0624, 0.4648, 0.6728], ["Eu", "8f", 0.0626, 0.0444, 0.949], ["Ta", "8f", 0.1505, 0.034, 0.2818], ["O", "4e", 0, 0.7425, 0.25], ["O", "8f", 0.0009, 0.2504, 0.4772], ["O", "8f", 0.1006, 0.2304, 0.3399], ["O", "8f", 0.1302, 0.1902, 0.6377], ["O", "8f", 0.132, 0.2749, 0.1417], ["O", "8f", 0.1348, 0.226, 0.8771], ["O", "8f", 0.2347, 0.0625, 0.3753]]}}, "values": {"formation_energy_eV_per_atom": -2.893, "energy_above_hull_meV_per_atom": 0, "cohesive_energy_eV_per_atom": 5.74, "band_gap_eV": 0.42, "gap_is_direct": true, "least_direct_gap_eV": 0.42, "density_g_per_cm3": 6.32, "volume_Å3_per_atom": 14.87, "magnetic_order": "ferromagnetic", "kind_of_order_is_decided_in_this_method": false, "net_moment_μB_per_formula_unit": 24.0, "formation_energy_with_spin_orbit_eV_per_atom": -2.905, "band_gap_with_spin_orbit_eV": 0.39, "dimensions_of_bonding": 3, "is_polar": false, "nearest_neighbours_Å": {"Ta–O": 1.84, "Na–O": 2.26, "Eu–O": 2.35, "K–O": 2.8}, "neighbours": {"K": "10 O at 2.80 to 3.24 Å", "Na": "5 O at 2.26 to 2.30 Å [NaO₅ square pyramid]", "Eu1 and Eu2": "7 O at 2.35 to 2.53 Å", "Ta": "5 O at 1.84 to 1.98 Å", "O1 and O2": "4 Eu at 2.35 to 2.39 Å", "O3": "1 Ta at 1.95 Å, 1 Na at 2.30 Å and 2 Eu at 2.39 and 2.41 Å", "O4, O5 and O6": "1 Ta at 1.93 to 1.98 Å, 1 Na at 2.26 to 2.29 Å, 2 Eu at 2.38 to 2.53 Å and 2 K at 3.12 to 3.24 Å", "O7": "1 Ta at 1.84 Å, 1 Na at 2.28 Å and 4 K at 2.80 to 2.92 Å"}, "shortest_distances_of_other_pairs_Å": {"Eu–Ta": 3.37, "K–Na": 3.39, "Na–Eu": 3.42, "K–Ta": 3.46, "Na–Ta": 3.6, "Eu–Eu": 3.62, "K–K": 3.76}, "lowest_mixture_of_other_formulas": [{"formula": "KNaEuTaO5", "space_group": "P4/nmm", "share_of_atoms": 0.783, "formation_energy_eV_per_atom": -2.824, "structure_is_from": "the Materials Project"}, {"formula": "Eu2O3", "space_group": "Ia-3", "share_of_atoms": 0.217, "formation_energy_eV_per_atom": -3.137}], "energy_above_that_mixture_meV_per_atom": -2}, "measured": ["Measured at 294 K: a = 24.118 Å, b = 5.660 Å, c = 11.203 Å and β = 116.43° (Jagau et al., Inorganic Chemistry, 2009; COD 4303011). The relaxed volume is 0.1% smaller. In the measured cell, the relaxed fractional coordinates put every atom within 0.04 Å of its measured place.", "Measured: volume 14.89 Å³/atom (294 K, diffraction)."], "notes_on_the_results": {"notes": ["Through its 5 O, Na shares edges with 4 Eu, and corners with 5 Ta. Through its 7 O, each Eu shares edges with 2 Na, 5 Eu and 2 Ta, and corners with 3 Eu. Through its 5 O, Ta shares edges with 4 Eu, and corners with 5 Na. That count leaves out K.", "The formation energy is relative to bcc K, bcc Na, distorted bcc Eu (antiferromagnetic in r²SCAN), bcc Ta and O₂ molecules.", "The relaxed crystal is itself among the listed phases, one from the Materials Project, and the Materials Project or the COD lists a sample in its space group.", "Its Eu has a moment of about 6 μB, which marks it as trivalent, or nearly so. The real trivalent ion has no moment in its ground state, since its orbital moment, which is left out here, cancels its spin. r²SCAN also puts its one empty majority-spin 4f level at or just above the Fermi level, which closes any real gap or makes it far too narrow.", "The magnetic order is undecided, since the lowest states are too close to rank with confidence.", "The band gap is direct, at Γ. Both edges of the gap belong to the majority spin. The conduction bands are as low at a point near k = (0, 0.25, 0), to within 0.01 eV. Here k is in the reciprocal axes of the conventional cell."]}, "run_times": {"relaxation_and_ground_state": ["The learned potential PET-OMat, first guess at the structure, which DFT may not use (46 atoms): 16 s on 4 vCPUs (AMD EPYC).", "Our DFT code, r²SCAN single point, 59 runs (spin-polarised): from 23 s to 2.3 min (both of those: 46 atoms, 36 k-points, light settings) on 16 vCPUs, summing to 55 min.", "Our DFT code, r²SCAN relaxation (46 atoms, 36 k-points, spin-polarised, 5 steps): 1.9 min on 16 vCPUs (Intel Xeon).", "Our DFT code, r²SCAN single point with band energies, 3 runs (46 atoms, spin-polarised): from 38 s (20 k-points, bands at 15 k-points) to 2.3 min (64 k-points, bands at 86 k-points) on 16 vCPUs (AMD EPYC), summing to 4.2 min.", "Our DFT code, r²SCAN+SOC single point with band energies (46 atoms, 20 k-points, bands at 15 k-points): 5.1 min on 16 vCPUs (Intel Xeon).", "Together these used 18 vCPU-hours."]}}